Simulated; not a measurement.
{"formula": "Hf4Co2Ga5", "space_group": "P2/m", "property": "orbital make-up of the electronic states", "method": {"name": "r²SCAN, with Löwdin's projections of the states", "program": "our DFT code", "known_error": "In our tests on 61 crystals, our DFT code and VASP agreed within 0.05 eV on a centre and 1 point on a share nine times in ten, but another choice of orbitals often changes a share by 10 to 60% of itself, and typically moves a centre by 0.1 eV, or by 0.3 for an early metal's d and 0.7 for a metal's p."}, "notes": ["Our DFT code projects the states on free atoms' orbitals, made orthogonal by Löwdin's method, and our own script averages over energy, so counts and shares are approximate.", "A shell's centre is the mean energy of the middle 80% of its filled states, over all its element's atoms, and its marks are the means around their 10% and 90% points. Its count includes its share of the bonds, so a formally empty shell has one too.", "Energies are from the Fermi level, and states are counted down to −12 eV, or −17 for Hf 5d, Ga 4s and Ga 4p. A shell may have gaps between its marks, so its centre is a mean and needn't be a level. Weight in a distant band can pull a mark far out, and the centre too.", "Densities of states are of both spins, and are converged to about 5%, except beside narrow peaks and in dips. Those at the Fermi level are averaged over about 0.1 eV, so beside a steep edge they take in its tail.", "The rest of the states lies in shells that aren't named, such as most elements' outer s, or in no orbital, as between the atoms. Most metals' empty p shells aren't projected on, so their neighbours' counts and shares take in part of that weight.", "These states are calculated without spin–orbit coupling, which would split Hf 5d.", "The remaining notes are on the crystal's structure and ground state.", "r²SCAN puts the magnetic metals Cr, Fe and Co too low in energy beside many of their compounds, so one that has been made can seem unstable, most of all where that element is among its competing phases.", "r²SCAN can give a metal moments that are too large, or that the real one lacks, and can choose the wrong order."], "values": {"filled_shells": {"Hf 5d": {"electrons_per_atom": 3.1, "centre_eV": -2.49, "lower_mark_eV": -5.9, "upper_mark_eV": -0.5}, "Co 3d": {"electrons_per_atom": 7.8, "centre_eV": -2.2, "lower_mark_eV": -3.6, "upper_mark_eV": -0.9}, "Ga 4s": {"electrons_per_atom": 1.1, "centre_eV": -6.75, "lower_mark_eV": -9.5, "upper_mark_eV": -2.7}, "Ga 4p": {"electrons_per_atom": 2.2, "centre_eV": -3.19, "lower_mark_eV": -7.6, "upper_mark_eV": -0.7}}, "states_at_the_fermi_level_per_eV_per_atom": 0.41, "mean_states_per_eV_per_atom_in_ranges_from_the_fermi_level": {"−1.5 to 0 eV": 0.69, "−0.3 to 0 eV": 0.48, "0 to 0.3 eV": 0.37, "0 to 1.5 eV": 0.46}, "shares_at_the_fermi_level_percent": {"Hf 5d": 49, "Ga 4p": 25, "Co 3d": 17, "Ga 4s": 3, "the rest": 5}, "states_at_the_fermi_level_per_eV_per_atom_of_its_element": {"Hf 5d": 0.55, "Co 3d": 0.39, "Ga 4s": 0.029, "Ga 4p": 0.23}}, "structure": {"cell": {"a": 6.779, "b": 3.162, "c": 8.643, "beta": 94.37}, "sites": [["Hf", "2m", 0.2676, 0, 0.5559], ["Hf", "2m", 0.3291, 0, 0.1325], ["Co", "2n", 0.429, 0.5, 0.3586], ["Ga", "1b", 0, 0.5, 0], ["Ga", "2n", 0.0519, 0.5, 0.3115], ["Ga", "2n", 0.3203, 0.5, 0.8449]], "relaxed_in": "r²SCAN", "starting_structure": "a calculated one from the Alexandria database"}, "ground_state": {"method": "r²SCAN", "program": "our DFT code", "energy_above_hull_meV_per_atom": 86, "magnetic_order": "antiferromagnetic"}, "notes_on_the_results": {"notes": ["Within 1.5 eV of the Fermi level the density of states, per eV and atom and averaged over about 0.1 eV, is highest (1.21) at the lower end of that range. Within 1.5 eV of the Fermi level it is lowest (0.36) at +0.30 eV."]}, "run_times": {"this_property": ["Our DFT code, r²SCAN single point with density of states (22 atoms, 176 k-points, 882-point k-mesh for the density of states, spin-polarised): 2.9 min on 16 vCPUs (AMD EPYC)."]}}